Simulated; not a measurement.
{"formula": "LaSbS2Br2", "space_group": "P2_1/c", "property": "relaxed structure and ground state", "method": {"name": "RPBE", "program": "dft", "in_general": "The crystal is relaxed with density functional theory in a plane-wave PAW code, using RPBE, a GGA functional, with spin. DFT starts from a learned potential's guess (PET-MAD or PET-OMat) where that lies near the starting structure, and from the starting structure too where the guess goes far. A few collinear magnetic orders are tried wherever a moment survives, and the relaxation keeps the starting symmetry unless such an order lowers it. All this is at 0 K, for perfectly ordered crystals, without zero-point energy, spin–orbit coupling, a Hubbard U or long-range dispersion forces."}, "caution": "Some of these results are doubtful; see the notes after them.", "values": {"volume_Å3_per_atom": 37.5, "density_g_per_cm3": 3.58, "formation_energy_eV_per_atom": -1.298, "band_gap_eV": 2.44, "least_direct_gap_eV": 2.44, "magnetic_order": "none"}, "structure": {"cell": {"a": 8.815, "b": 9.543, "c": 21.925, "beta": 102.58}, "sites": [["La", "4e", 0.1161, 0.1516, 0.2419], ["La", "4e", 0.3763, 0.6516, 0.2467], ["Sb", "4e", 0.2036, 0.664, 0.9118], ["Sb", "4e", 0.2062, 0.0308, 0.9124], ["S", "4e", -0.0019, 0.6519, 0.411], ["S", "4e", 0.1611, 0.6574, 0.7974], ["S", "4e", 0.1623, 0.0385, 0.7979], ["S", "4e", 0.4106, 0.654, 0.4322], ["Br", "4e", 0.0636, 0.6517, 0.15], ["Br", "4e", 0.3497, 0.5349, 0.6827], ["Br", "4e", 0.3496, 0.1619, 0.6829], ["Br", "4e", 0.415, 0.1511, 0.3479]], "relaxed_in": "RPBE", "starting_structure": "a measured one from the Crystallography Open Database", "before_relaxation": {"space_group": "P2_1/c", "cell": {"a": 8.785, "b": 9.236, "c": 17.372, "beta": 104.09}, "sites": [["La", "4e", 0.1139, 0.1351, 0.2366], ["La", "4e", 0.3776, 0.6301, 0.2555], ["Sb", "4e", 0.2269, 0.6602, 0.946], ["Sb", "4e", 0.2304, 0.0446, 0.9536], ["S", "4e", 0.027, 0.6493, 0.4481], ["S", "4e", 0.1606, 0.666, 0.804], ["S", "4e", 0.1632, 0.0655, 0.8117], ["S", "4e", 0.4266, 0.6484, 0.448], ["Br", "4e", 0.0549, 0.6247, 0.1274], ["Br", "4e", 0.3385, 0.5607, 0.6593], ["Br", "4e", 0.3421, 0.1756, 0.6652], ["Br", "4e", 0.4224, 0.1276, 0.3679]]}}, "measured": ["Measured at an unlisted temperature: a = 8.785 Å, b = 9.236 Å, c = 17.372 Å and β = 104.09° (Gout et al., Journal of Solid State Chemistry 158, 218, 2001; COD 1526152). The relaxed volume is 31.7% larger. In the measured cell, the relaxed fractional coordinates put the farthest atom 0.71 Å from its measured place. One La atom's 5 nearest S in the measured crystal lie at a mean of 3.04 Å, and in the relaxed one the same atoms lie at a mean of 3.14 Å. Either the calculation or the measurement may be at fault, since published coordinates are often much less sure than the cell."], "notes_on_the_results": {"notes": ["Relaxed LaSbS₂Br₂: space group P2_1/c, 48 atoms in the primitive cell, 37.50 Å³ per atom, 3.58 g/cm³", "Neighbours: La1 has 5 S at 3.02 to 3.28 Å and 4 Br (1 at 3.11, 1 at 3.13 and 2 at 3.20 Å). La2 has 2 S at 3.01 Å and 6 Br at 3.06 to 3.29 Å [1 more S at 4.01 Å]. Sb1 and Sb2 have 3 S at 2.45 to 2.53 Å [SbS₃ trigonal pyramid]. S1 has 2 Sb at 2.52 and 2.53 Å (88° apart) and 1 La at 3.28 Å. S2 and S3 have 1 Sb at 2.45 to 2.46 Å and 3 La at 3.01 to 3.20 Å. S4 has 2 Sb at 2.49 Å (89° apart). Br1 and Br4 have 2 La at 3.06 to 3.13 Å (90 to 92° apart). Br2 and Br3 have 3 La at 3.13 to 3.29 Å. The shortest Sb–Sb distance is 3.50 Å.", "The strongest bonds, judged by their lengths, form layers, and the shortest contact between those is S–S at 4.23 Å.", "DFT ends in this structure from a learned potential's guess, which lay near the starting structure.", "Formation energy: −1.298 eV per atom, from double hcp La (space group P6_3/mmc), rhombohedral Sb (space group R-3m), orthorhombic S₈ (space group Fddd) and solid Br₂ (space group Cmce).", "Magnetism: no moments survive from a start with parallel spins.", "Band gap (RPBE): 2.44 eV, direct, at a point near k = (0.2, 0.04, −0.53). The valence bands are as high at the zone-boundary point k = (0.5, 0, 0), to within 0.01 eV. Here k is in the reciprocal axes of the conventional cell."], "on_the_method": {"caveats": ["Its layers, chains or molecules are all but unbound in this functional, so its volume probably depends on where the relaxation stopped."]}}, "run_times": {"this_calculation": ["The learned potential PET-MAD, first guess at the structure, which DFT may not use (48 atoms): 16 s on 4 vCPUs (AMD EPYC).", "RPBE single point (48 atoms, 12 k-points, spin-polarised): 27 s on 16 vCPUs (AMD EPYC).", "RPBE relaxation, 3 runs (48 atoms): from 26 s (24 k-points, 2 steps) to 1.9 min (12 k-points, 13 steps) on 16 vCPUs (Intel Xeon), summing to 2.9 min.", "RPBE single point with band energies, 2 runs (48 atoms, 9 k-points): 1.7 min (bands at 60 k-points) and 2.2 min (bands at 45 k-points) on 16 vCPUs (Intel Xeon).", "Together these used 1.9 vCPU-hours."]}}